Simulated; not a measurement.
{"formula": "K2Y2NpS6", "space_group": "C2/m", "property": "magnetic ordering temperature, exchange couplings and magnons", "method": {"name": "r²SCAN+rVV10 fit to collinear orders' energies, with a classical Monte Carlo", "program": "The DFT code and UppASD 6.0.2", "known_error": "Our tests had too few crystals with such spins to give its error."}, "notes": ["These values belong to the calculated collinear order, which may well not be the real one, and another order would have others.", "The couplings are from the energies of collinear orders, with the relaxed crystal held. 10 runs were made, in cells of up to 22 atoms. The k-meshes have 16 to 20 points.", "The Curie–Weiss temperature is much rougher than an ordering temperature, and can have the wrong sign where couplings compete.", "With the same couplings, quantum spins S would have mean-field and Curie–Weiss temperatures (S + 1)/S times as large as these classical ones.", "The remaining notes are on the crystal's structure and ground state.", "A partly filled 5f shell has several states in r²SCAN, and a calculation can end in one that is up to 0.1 eV per atom above the lowest, with another gap and another ranking of the magnetic orders.", "The ground state's moments on neptunium are the spins alone, without the orbital moments that spin–orbit coupling brings. The real moments on neptunium, and their order, may be quite different, or they may vanish.", "r²SCAN puts the filled 5f levels of neptunium too high and the empty ones too low, so the real gap may be much wider than r²SCAN's.", "With spin–orbit coupling a gap in r²SCAN+rVV10 is usually too narrow, so it needn't be nearer the real one than the gap without.", "r²SCAN+rVV10 can choose the wrong magnetic order, or give one to a crystal that really has none."], "caution": "Some of these results are doubtful; see the notes after them.", "structure": {"cell": {"a": 6.928, "b": 11.978, "c": 7.736, "beta": 107.57}, "sites": [["K", "4g", 0, 0.1689, 0], ["Y", "4h", 0, 0.3339, 0.5], ["Np", "2c", 0, 0, 0.5], ["S", "4i", 0.2597, 0, 0.301], ["S", "8j", 0.2304, 0.1652, 0.6989]], "relaxed_in": "r²SCAN+rVV10", "starting_structure": "a calculated one from the Alexandria database"}, "values": {"neel_temperature_K": null}, "ground_state": {"method": "r²SCAN+rVV10", "program": "dft", "energy_above_hull_meV_per_atom": 15, "magnetic_order": "antiferromagnetic"}, "notes_on_the_results": {"notes": ["Because of the f moments of Np, none of the figures below is given as a value.", "They are fitted to E = −Σ J e·e over pairs of unit vectors, so a positive J favours parallel spins. There are 4 couplings, out to 8.7 Å, which take in those of longer bonds. The fit misses the energies by 0.00 meV per spin, where those energies span 0.56 meV per spin. The spins are Np 3.0 μB, by the orders' net moments. Spin–orbit coupling is left out, and the functional describes the f moments of Np badly, so what follows may be far from the truth.", "The chief couplings in meV, each with the first atom's number of such neighbours and how their spins lie: Np–Np −0.13 (4 at 6.92 Å, opposed), −0.10 (2 at 6.92 Å, parallel), 0.00 (2 at 7.74 Å, parallel), −0.01 (2 at 8.69 Å, parallel).", "All of one atom's couplings add up to: Np +0.31 meV. In such a sum each counts as positive where it favours this order. In the model, parallel spins lie 0.53 meV per spin above this order, with the structure held.", "Cooled in UppASD, the model ends in a spiral or canted state, 0.04 meV per spin below this order. That gain is 20.4% of the cooled state's energy. In that state the Np–Np pairs at 6.92 Å that are parallel in this order have a mean cosine of 0.00, and the Np–Np pairs at 6.92 Å that are opposed in this order have a mean cosine of −0.71.", "In a classical Monte Carlo (UppASD) the cooled state orders at 0.61 K, against 1.5 K in mean field. That state isn't the collinear order that was calculated. The Curie–Weiss temperature is −2.9 K for these classical spins."]}, "run_times": {"this_property": ["r²SCAN+rVV10 single point, 10 runs (22 atoms, spin-polarised): from 53 s (18 k-points) to 2.2 min (16 k-points) on 16 vCPUs, summing to 16 min.", "UppASD, classical Heisenberg Monte Carlo temperature scan with the model's ground state (2 spins and 10 couplings per cell, supercells of some thousands of spins): 19 s on 16 vCPUs (Intel Xeon).", "Together these used 4.3 vCPU-hours."]}}